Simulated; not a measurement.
{"formula": "BaCl2·H2O", "space_group": "Pnma", "property": "point defect", "of": {"defect": "Gd on Ba's site"}, "method": {"name": "r²SCAN supercell at one k-point, searched from several starting structures in PBEsol, corrected for its size, and set against HSE06's band edges, with the 4f electrons of Gd held in the core, as many as Gd³⁺ has", "program": "VASP 6.6.1, with our DFT code for the band edges and the permittivity, and pydefect 0.10.1 for the correction", "known_error": "This sort of defect wasn't checked systematically, but donors' levels deeper than 0.1 eV were 0.4 eV from measured ones on average, and anion vacancies' 0.6 eV; any level at which the 4f shell of Gd gains or loses an electron is missing, and so is any charge that needs one; formation energies were 0.5 eV off for Schottky and Frenkel pairs, nearly all in halides, and a like calculation of neutral oxygen vacancies was 0.8 eV off."}, "notes": ["Charges from +1 to −3 were calculated, in a supercell of 72 atoms whose images lie 10.2 Å apart. There, at one mean-value k-point, away from Γ, VASP relaxed 18 defect structures with PBEsol, and then, with r²SCAN, the best at each charge that the defect held. A relaxation stops, often at its first step in the second functional, once it is predicted to gain under 4 meV more in the first or 8 meV in the second, and that gain is counted. One that runs out of steps may have up to 50 meV left. The size correction (after Kumagai and Oba) uses a static permittivity of 7.0 to 11.5 by axis.", "This Gd has its usual valence at a charge of +1, so at −1 and −2 the last electrons may be trapped on the host's atoms beside it. Only the nearest neighbours are listed, so longer bonds may be left out.", "The remaining notes are on the crystal's structure and ground state.", "The gap in r²SCAN is typically 20 to 30% too narrow, by our tests."], "caution": "Some of these results are doubtful; see the notes after them.", "values": {"stable_charges": null, "transition_levels": null}, "structure": {"cell": {"a": 11, "b": 4.515, "c": 9.124}, "sites": [["Ba", "4c", 0.1916, 0.25, 0.1013], ["O", "4c", 0.1535, 0.25, 0.5912], ["H", "4c", 0.0824, 0.25, 0.6551], ["H", "4c", 0.1185, 0.25, 0.494], ["Cl", "4c", 0.3783, 0.25, 0.8297], ["Cl", "4c", 0.3967, 0.25, 0.377]], "relaxed_in": "r²SCAN", "starting_structure": "a calculated one from the Materials Project"}, "ground_state": {"method": "r²SCAN", "program": "our DFT code", "energy_above_hull_meV_per_atom": 1, "magnetic_order": "none"}, "notes_on_the_results": {"notes": ["The band edges are HSE06's, by our DFT code, 6.6 eV apart. Aligned by the mean electrostatic potential, HSE06's valence-band top lies 0.56 eV below r²SCAN's, and its conduction-band bottom 0.16 eV above r²SCAN's, whose gap is 5.89 eV with the supercell's settings. Unless it is said below, a deep level stays put while those edges move, so its depth changes by that edge's shift.", "The defect's levels aren't settled, since at a charge of −3 the whole cell rearranged. Started from the same rearrangement, the perfect supercell gains nothing that matters in PBEsol, so the rearrangement is the defect's own, and reaches too far for this cell.", "The study goes on without counting those runs of the defect, so none of the numbers below is settled. That leaves no calculated state at a charge of −3, though one there may be stable. It may lie far lower, so any formation energy below may be far too high, and any charge beyond those that were calculated is a guess. As the Fermi level rises through the gap, the defect's charge goes from +1 to −1, then −2. (+1/−1) lies 4.83 eV above the valence-band top and 1.78 eV below the conduction-band bottom. It takes more than one electron at once (negative U), and there the charge 0 lies 0.84 eV higher. (−1/−2) lies 6.51 eV above the valence-band top and 0.11 eV below the conduction-band bottom. A missing state could only deepen the donor level.", "At a charge of +1, it has 2 O at 2.45 Å, 6 Cl at 2.72 to 3.34 Å and 4 H at 2.92 to 3.03 Å, where Ba had 2 O at 2.83 Å, 7 Cl at 3.17 to 3.38 Å and 4 H at 3.23 to 3.39 Å (of which 1 Cl is now 3.81 Å away), and lies 0.3 Å off the site, and 4 H atoms have moved 0.8 to 0.9 Å towards the defect's site. At a charge of −1, it has 5 H at 2.03 to 3.11 Å, 2 O at 2.49 Å and 5 Cl at 2.74 to 2.97 Å, where Ba had 2 O at 2.83 Å, 7 Cl at 3.17 to 3.38 Å and 4 H at 3.23 to 3.39 Å (of which 2 Cl are now 4.11 to 4.32 Å away), and lies 1.0 Å off the site, and one O atom has moved 1.2 Å towards the defect's site. At a charge of −2, with one unpaired electron and 82% of the atoms' spin on one Gd, it has 5 H at 2.07 to 3.10 Å, 2 O at 2.48 to 2.62 Å and 5 Cl at 2.83 to 3.15 Å, where Ba had 2 O at 2.83 Å, 7 Cl at 3.17 to 3.38 Å and 4 H at 3.23 to 3.39 Å (of which 2 Cl are now 4.38 to 4.43 Å away), and lies 1.2 Å off the site, and one O atom has moved 1.3 Å towards the defect's site.", "Formation energy, not settled: 1.10 eV with the Fermi level in mid-gap (−2.21 eV at the valence-band top and 0.73 eV at the conduction-band bottom), under the conditions of growth that favour the defect most, with chemical potentials, counted from the elements at 0 K, of −7.46 eV for Gd and −6.44 eV for Ba, in equilibrium with H₂ gas at 1000 K and 1 bar, solid BaCl₂ from the Materials Project, solid BaCl₂·2H₂O from the Materials Project, solid Gd(OH)₂Cl from the Materials Project and solid GdCl₃·6H₂O from the Materials Project. Where the energy is below zero, the defect would form until it had moved the Fermi level. These energies put the crystal 1 meV per atom above its competing phases of other formulas, which is within the functional's error, so it is taken as level with them, which narrows the chemical potentials' range or fixes them.", "At a charge of −1, −2 and −3 at least one starting structure didn't settle, or rearranged the whole cell, and is left out. The 4f electrons of Gd are held in the core, so any band edge, level or trapping that they would bring is left out. That near the conduction-band bottom, and at so high a charge, (−1/−2) may not lie in the gap at all, given the error of the correction for the cell's size.", "These further numbers aren't settled. A state at a charge of −3 isn't counted, since the whole cell rearranged. If it is counted, then by r²SCAN's own states, at +1, 0, −1, −2 and −3, the uncounted state at a charge of −3 misses being stable by 0.56 eV."]}, "run_times": {"this_property": ["Our DFT code, r²SCAN single point (24 atoms, 24 k-points): 13 s on 4 vCPUs (AMD EPYC).", "Our DFT code, HSE06 single point with band energies (24 atoms, 12 k-points, bands at 2 k-points): 88 s on 16 vCPUs (AMD EPYC).", "Our DFT code, r²SCAN single point with band energies (24 atoms, 48 k-points, bands at 4 k-points): 22 s on 4 vCPUs (AMD EPYC).", "Our DFT code, r²SCAN DFPT Γ-point phonons, permittivity and Born charges with their ground state (24 atoms, 24 k-points, further k-points of its own for the field's response): 49 s on 16 vCPUs (AMD EPYC).", "pydefect, finite-size charge corrections, 27 runs: 2 to 4 s each on 4 vCPUs (AMD EPYC), summing to 64 s.", "Its runs, timed or not, include those on the perfect crystal, and any on an element, but not those behind its hull of competing phases."]}}